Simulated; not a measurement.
{"formula": "Rb3Ce2PaSe6", "space_group": "C2/m", "property": "Bader charges", "method": {"name": "r²SCAN+rVV10, with Bader's analysis of the density", "program": "our DFT code", "known_error": "In our tests on over 100 crystals, our DFT code's and VASP's mean charges of an element differed by 0.01 e in the median, and by about 0.3 e at most, in perchlorates, where our DFT code's match a calculation with all the electrons."}, "notes": ["A Bader charge is not an oxidation state: in a salt it's usually smaller, and in an alloy it also counts how the atoms share the space.", "Our own script averages the atoms' charges, and gives any maximum of the density on a bond between two like atoms of a non-metal or metalloid to those atoms.", "Electrons between the atoms, as in an electride, count as an atom's unless the density has a maximum there.", "The values leave out spin–orbit coupling.", "The remaining notes are on the crystal's structure and ground state.", "Few compounds of Pa have been made, so a missing competing phase is likelier than usual.", "r²SCAN leaves the 4f electron of trivalent Ce at the Fermi level, which can make an insulator a metal. A partly filled 4f shell has several states in r²SCAN, and a calculation can end in one that is up to 0.1 eV per atom above the lowest.", "A partly filled 5f shell has several states in r²SCAN, and a calculation can end in one that is up to 0.1 eV per atom above the lowest, with another gap and another ranking of the magnetic orders.", "r²SCAN puts the filled 5f levels of protactinium too high and the empty ones too low, which can close a gap, and then makes its magnetic order unreliable.", "r²SCAN+rVV10 can give a metal moments that are too large, or that the real one lacks, and can choose the wrong order."], "caution": "The crystal's structure or ground state is in some doubt; see the notes after the results.", "values": {"mean_charges_e": {"Rb": 0.78, "Ce": 1.76, "Pa": 2.02, "Se": -1.31}, "mean_basin_volumes_Å3": {"Rb": 28.8, "Ce": 22.2, "Pa": 22.8, "Se": 39.4}}, "structure": {"cell": {"a": 7.558, "b": 13.075, "c": 8.289, "beta": 107.69}, "sites": [["Rb", "2a", 0, 0, 0], ["Rb", "4g", 0, 0.3313, 0], ["Ce", "4h", 0, 0.1673, 0.5], ["Pa", "2d", 0, 0.5, 0.5], ["Se", "4i", 0.2425, 0, 0.7035], ["Se", "8j", 0.2306, 0.3378, 0.7039]], "relaxed_in": "r²SCAN+rVV10", "starting_structure": "a calculated one from the Alexandria database"}, "ground_state": {"method": "r²SCAN+rVV10", "program": "our DFT code", "energy_above_hull_meV_per_atom": 18, "magnetic_order": "ferromagnetic", "kind_of_order_is_decided_in_this_method": false}, "notes_on_the_results": {"notes": ["The remaining notes are on the crystal's structure and ground state.", "The ground state's moments on protactinium are the spins alone, without the orbital moments that spin–orbit coupling brings. The real moments on protactinium, and their order, may be quite different, or they may vanish.", "The magnetic order is undecided, since an order that lay near or below parallel spins in rougher runs has no final run on this structure.", "A distortion to a lower symmetry shifts atoms by up to 0.02 Å, which is averaged out in the structure that is given."]}, "run_times": {"this_property": ["Our DFT code, r²SCAN+rVV10 single point with Bader charges (24 atoms, 144 k-points, spin-polarised): 45 min on 32 vCPUs (Intel Xeon)."]}}